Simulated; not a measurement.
{"formula": "Fe6GeB2", "space_group": "Immm", "property": "magnetocrystalline anisotropy and orbital moments", "method": {"name": "r²SCAN with spin–orbit coupling, in the projected form, by second variation, summed by tetrahedra, without the spins' canting", "program": "dft", "known_error": "On 20 ferromagnetic metals in our tests, given their measured structures and orders, it had the measured easy direction for 16 and the anisotropy constant within a factor of two for 10, but another order can reverse its sign. r²SCAN has no unique form for spins that can tilt. On 60 random magnets with small cells, in the DFT code but with smearing, older PAW data and coarser k-meshes, the spin–orbit part in its multicollinear form, which we trust less, differed from the projected form's by a median of 21%, and had the other sign for 6."}, "notes": ["The anisotropy field is 2K/M, the magnetic hardness is √(K/μ₀M²), and the bound on the energy product is for a coercivity as large as that field.", "The anisotropy is for 0 K, and includes the dipolar energy. We haven't tested the orbital moments against measurements.", "An element's sites are numbered as they come in the structure.", "The remaining notes are on the crystal's structure and ground state.", "r²SCAN puts the magnetic metals Cr, Fe and Co too low in energy beside many of their compounds, so one that has been made can seem unstable, most of all where that element is among its competing phases.", "r²SCAN can give a metal moments that are too large, or that the real one lacks, and can choose the wrong order."], "structure": {"cell": {"a": 6.674, "b": 7.153, "c": 7.827}, "sites": [["Fe", "8l", 0, 0.2203, 0.2468], ["Fe", "8m", 0.3001, 0, 0.3198], ["Fe", "8n", 0.289, 0.1982, 0], ["Ge", "2a", 0, 0, 0], ["Ge", "2c", 0.5, 0.5, 0], ["B", "4g", 0, 0.3685, 0], ["B", "4j", 0.5, 0, 0.1124]], "relaxed_in": "r²SCAN", "starting_structure": "a calculated one from the Alexandria database"}, "values": {"anisotropy_constant_MJ_per_m3": 0.13, "anisotropy_energy_meV_per_magnetic_atom": 0.012, "easy_axis": "c", "hard_axis": "a", "direction_is_clear_of_the_k_point_error": true, "anisotropy_field_T": 0.18, "magnetic_hardness_parameter": 0.23, "bound_on_the_energy_product_kJ_per_m3": 231, "spin_magnetisation_T": 1.78, "orbital_moments_μB": {"spins along c": {"Fe1": 0.054, "Fe2": 0.059, "Fe3": 0.055, "Ge1": -0.002, "B1": -0.002, "B2": -0.003}, "spins along b": {"Fe1": 0.06, "Fe2": 0.051, "Fe3": 0.057, "Ge1": -0.002, "B1": -0.004, "B2": -0.003}}}, "ground_state": {"method": "r²SCAN", "program": "dft", "energy_above_hull_meV_per_atom": 90, "magnetic_order": "ferromagnetic"}, "notes_on_the_results": {"notes": ["Spin–orbit coupling is added to the collinear state by second variation. In r²SCAN the spin moments within atomic spheres are Fe1 2.64, Fe2 2.37, Fe3 2.41, Ge1 −0.10, Ge2 −0.08, B1 −0.14, B2 −0.11 μB.", "The easiest direction is c. Spins along b cost 0.0125 meV per magnetic atom more, and along a, the hardest, 0.1038. The barrier between the first two is K = 0.128 MJ/m³, to within about 0.020 from the k-points and how they are summed.", "In meV per magnetic atom, the energy along b less that along c is made of +0.0212 from spin–orbit coupling in second variation with smearing, −0.0040 from removing the smearing and −0.0048 from the dipolar fields between the atoms (without a sample's shape). Half the change in each element's spin–orbit energy is Fe +0.0213, Ge +0.0002, B +0.0001. That splits what two elements cause together equally between them, and would add up to the first part if second order were exact.", "Orbital moments are means over a site's atoms, projected on orthogonalised (Löwdin) atomic orbitals, in second variation, and positive where parallel to the atom's spin.", "The dipolar part is summed over the spin density of the run without spin–orbit coupling. It leaves out each atom's field on itself, taking an atom to be all the points that lie nearest to it. With touching spheres as the atoms, it would be −0.0049 meV per magnetic atom, in place of −0.0048.", "In its projected form, r²SCAN sees the spin density only along the direction that is being tested, so a tilt of the spins away from that direction has no exchange field. Symmetry lets the spins cant when they lie along some of these directions. The projected form leaves out the energy of that canting, which can exceed the whole anisotropy, and reverse its sign.", "The finest k-mesh has 1,728 points. The directions' energies are summed on it by tetrahedra, which have no smearing but converge more slowly with the k-mesh. The density, the spin and orbital moments and the elements' shares have a Gaussian smearing of 0.1 eV. The PAW data and the cutoff, of 561 eV, are the defaults of the DFT code."]}, "run_times": {"this_property": ["r²SCAN single point (18 atoms, 6×6×6 k-mesh, spin-polarised): 54 s on 8 vCPUs (Intel Xeon).", "NumPy and SciPy, dipolar sum over the spin density: 13 s on 8 vCPUs (Intel Xeon).", "r²SCAN single point with force-theorem magnetic anisotropy, continued from the converged state (18 atoms, 6×6×6 k-mesh, 12×12×12 k-mesh for the non-self-consistent bands, spin-polarised): 10 min on 8 vCPUs (Intel Xeon).", "Together these used 92 vCPU-minutes."]}}